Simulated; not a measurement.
{"formula": "CeB6", "space_group": "Pm-3m", "property": "relaxed structure and ground state", "method": {"name": "r²SCAN+D3", "program": "dft", "in_general": "The crystal is relaxed with density functional theory in a plane-wave PAW code, using r²SCAN+D3, with spin. That is r²SCAN, a meta-GGA functional, with the D3(BJ) correction for dispersion forces. DFT starts from a learned potential's guess (PET-MAD or PET-OMat) where that lies near the starting structure, and from the starting structure too where the guess goes far. A few collinear magnetic orders are tried wherever a moment survives, and the relaxation keeps the starting symmetry unless such an order lowers it. All this is at 0 K, for perfectly ordered crystals, without zero-point energy, spin–orbit coupling or a Hubbard U. D3 adds an attraction between pairs of atoms, whose strength goes by their elements and their numbers of neighbours. It is used with Becke–Johnson damping and without its three-body term. D4 has one, but its pair terms differ too, since they depend on charges and have other fitted numbers. In the binding between layers, chains or molecules, that difference outweighed the triples in about half of 38 crystals that we compared. For some elements the pairs' strength can change abruptly with the number of neighbours, which put steps of up to 75 meV per atom in the energies of their measured crystals as we scaled the cells. Such steps turned up with Cr, Mn, Fe, Co, Ni, Ge, Mo, Tc, Ru, Pd, In, Sn, W, Re, Tl and Pb, though seldom with some of them."}, "notes": ["r²SCAN leaves the 4f electron of trivalent Ce at the Fermi level, which can make an insulator a metal. A partly filled 4f shell has several states in r²SCAN, and a calculation can end in one that is up to 0.1 eV per atom above the lowest."], "caution": "Some of these results are doubtful; see the notes after them.", "structure": {"cell": {"a": 4.112}, "sites": [["Ce", "1a", 0, 0, 0], ["B", "6f", 0.1991, 0.5, 0.5]], "relaxed_in": "r²SCAN+D3", "starting_structure": "a measured one from the Crystallography Open Database", "before_relaxation": {"space_group": "Pm-3m", "cell": {"a": 4.141}, "sites": [["Ce", "1a", 0, 0, 0], ["B", "6f", 0.2011, 0.5, 0.5]]}}, "values": {"volume_Å3_per_atom": 9.93, "density_g_per_cm3": 4.9, "formation_energy_eV_per_atom": -0.583, "band_gap_eV": 0.0, "magnetic_order": "antiferromagnetic", "net_spin_moment_μB_per_formula_unit": 0.0, "largest_atomic_spin_moment_μB": 0.93}, "measured": ["Measured at 298 K: a = 4.141 Å (Tanaka and Ōnuki, Acta Crystallographica B, 2002; COD 2103136). The relaxed volume is 2.1% smaller. In the measured cell, the relaxed fractional coordinates put every atom within 0.01 Å of its measured place."], "notes_on_the_results": {"notes": ["Relaxed CeB₆: space group Pm-3m, 7 atoms in the primitive cell, 9.93 Å³ per atom, 4.90 g/cm³", "Neighbours: Ce has 24 B at 3.02 Å. B has 5 B (1 at 1.64 and 4 at 1.75 Å) and 4 Ce at 3.02 Å.", "Formation energy: −0.583 eV per atom, from fcc Ce (space group Fm-3m) and α-rhombohedral B (space group R-3m).", "Magnetism: undecided, since the lowest states are too close to rank with confidence. One has a net moment of 1.0 μB per formula unit, and the results here are for another, which is antiferromagnetic, with no net moment. Spins are opposed in 2/3 of the Ce–Ce pairs at 4.11 Å and in 2/3 at 5.81 Å. The spins form alternating (110) layers, 2.9 Å apart. The moments within atomic spheres, whose radii are about 0.4 of each atom's shortest bond and so grow with it, are Ce ±0.93 μB.", "This is the lowest state found from five collinear starts. On the structure to which parallel spins first relaxed, rougher runs with fewer k-points give the states these energies in meV per Ce, by the share of Ce–Ce pairs that are opposed: this order (2/3 at 4.10 Å), −135; 1/3 at 4.10 Å, −125; all at 4.10 Å, −38; parallel, 0. With each relaxed and with the full k-points, this state lies 0.6 meV per Ce below parallel spins. The list leaves out the state without moments, which lies at +41.", "Parallel spins gain 130 meV per Ce by a distortion that changes the crystal's symmetry, to which an opposed order led, and the comparison allows for that. Much of that gain may come from another filling of the f orbitals, and not from the atoms' moves.", "The list is from before parallel spins gained 130 meV per Ce, so its differences hold much of that gain, and aren't couplings of the spins.", "Band gap (r²SCAN+D3): none, so it is a metal. The density of states at the Fermi level, averaged over about 0.1 eV, is 0.34 per eV per atom."]}, "run_times": {"this_calculation": ["r²SCAN+D3 single point, 9 runs: from 5 s (7 atoms, 500 k-points, light settings) to 42 s (14 atoms, 250 k-points, spin-polarised, light settings) on 4 vCPUs (Intel Xeon), summing to 2.9 min.", "r²SCAN+D3 single point, 2 runs (14 atoms, 648 k-points, spin-polarised): 22 s each on 16 vCPUs (AMD EPYC).", "r²SCAN+D3 relaxation (7 atoms, 9×9×9 k-mesh, spin-polarised, 4 steps): 40 s on 4 vCPUs (Intel Xeon).", "r²SCAN+D3 relaxation, 3 runs (14 atoms, spin-polarised): from 25 s (300 k-points, 4 steps) to 70 s (648 k-points, 6 steps) on 16 vCPUs, summing to 2.2 min.", "r²SCAN+D3 single point with band energies (14 atoms, 648 k-points, bands at 163 k-points, spin-polarised): 25 s on 16 vCPUs (AMD EPYC).", "s-dftd3, D3 dispersion energies at several volumes (7 atoms): 1 s on 4 vCPUs (AMD EPYC).", "Together these used 67 vCPU-minutes."]}}